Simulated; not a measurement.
{"formula": "Sr2MgSi2O7", "space_group": "P-42_1m", "property": "infrared spectrum", "method": {"name": "r²SCAN, from the harmonic vibrations at Γ and the Born charges", "program": "dft", "known_error": "In our tests of r²SCAN on 200 measured infrared and Raman lines of 41 crystals, half of the frequencies were within 1.6% and nine in ten within 7%, soft ones worst, but no intensity was compared with a measurement."}, "notes": ["By symmetry, the optical modes are 10A1 + 7B1, seen in Raman spectra alone; 10B2 + 18E, seen in both Raman and infrared spectra; and 6A2, seen in neither.", "Only a few kinds of bond are examined in naming a mode's motion, so it may also stretch others.", "The lines are at their harmonic, transverse frequencies. Stability away from Γ wasn't calculated. Intensities are areas, averaged over directions and for a mole of the formula as it's written. A relative one has the largest as 100, and is null where symmetry forbids the line. Brackets give the direction of the field that is absorbed. Only the main shares of the kinetic energy are given.", "The remaining notes are on the crystal's structure and ground state.", "The gap in r²SCAN is typically 20 to 30% too narrow, by our tests."], "caution": "Some of these results are doubtful; see the notes after them.", "structure": {"cell": {"a": 8.013, "c": 5.163}, "sites": [["Sr", "4e", 0.1653, 0.6653, 0.492], ["Mg", "2a", 0, 0, 0], ["Si", "4e", 0.3613, 0.8613, 0.0561], ["O", "2c", 0, 0.5, 0.8369], ["O", "4e", 0.3601, 0.8601, 0.7454], ["O", "8f", 0.0794, 0.1899, 0.8019]], "relaxed_in": "r²SCAN", "starting_structure": "a measured one from the Crystallography Open Database"}, "values": {"infrared_active_lines": 28, "strongest_line_cm-1": 924, "its_intensity_km_per_mol": 1314, "total_intensity_km_per_mol": 6799, "highest_polar_longitudinal_frequency_cm-1": 1076, "lines": [{"frequency_cm-1": 80, "symmetry": "B1", "relative_intensity": null, "raman_active": true, "kinetic_energy": "Sr 96%"}, {"frequency_cm-1": 88, "symmetry": "E (⊥ c)", "relative_intensity": 0, "raman_active": true, "kinetic_energy": "Sr 58%, O 32%"}, {"frequency_cm-1": 100, "symmetry": "A2", "relative_intensity": null, "raman_active": false, "kinetic_energy": "Sr 74%, O 24%"}, {"frequency_cm-1": 114, "symmetry": "A1", "relative_intensity": null, "raman_active": true, "kinetic_energy": "Sr 100%"}, {"frequency_cm-1": 128, "symmetry": "E (⊥ c)", "relative_intensity": 0, "raman_active": true, "kinetic_energy": "Sr 80%"}, {"frequency_cm-1": 135, "symmetry": "E (⊥ c)", "relative_intensity": 23, "raman_active": true, "kinetic_energy": "Sr 47%, O 37%"}, {"frequency_cm-1": 152, "symmetry": "B1", "relative_intensity": null, "raman_active": true, "kinetic_energy": "O 79%, Si 19%", "motion": "turns Si₂O₇ groups"}, {"frequency_cm-1": 154, "symmetry": "A1", "relative_intensity": null, "raman_active": true, "kinetic_energy": "Sr 84%"}, {"frequency_cm-1": 163, "symmetry": "B2 (∥ c)", "relative_intensity": 10, "raman_active": true, "kinetic_energy": "Sr 76%, O 18%"}, {"frequency_cm-1": 168, "symmetry": "E (⊥ c)", "relative_intensity": 1, "raman_active": true, "kinetic_energy": "O 51%, Si 25%"}, {"frequency_cm-1": 179, "symmetry": "A2", "relative_intensity": null, "raman_active": false, "kinetic_energy": "O 57%, Sr 25%, Si 18%", "motion": "turns Si₂O₇ groups"}, {"frequency_cm-1": 195, "symmetry": "E (⊥ c)", "relative_intensity": 5, "raman_active": true, "kinetic_energy": "O 78%, Si 17%"}, {"frequency_cm-1": 203, "symmetry": "A1", "relative_intensity": null, "raman_active": true, "kinetic_energy": "O 60%, Si 34%", "motion": "shifts Si₂O₇ groups"}, {"frequency_cm-1": 203, "symmetry": "B1", "relative_intensity": null, "raman_active": true, "kinetic_energy": "Mg 58%, O 38%"}, {"frequency_cm-1": 206, "symmetry": "E (⊥ c)", "relative_intensity": 14, "raman_active": true, "kinetic_energy": "Sr 45%, O 42%"}, {"frequency_cm-1": 212, "symmetry": "B2 (∥ c)", "relative_intensity": 11, "raman_active": true, "kinetic_energy": "Sr 60%, O 25%"}, {"frequency_cm-1": 222, "symmetry": "E (⊥ c)", "relative_intensity": 6, "raman_active": true, "kinetic_energy": "O 75%, Mg 19%"}, {"frequency_cm-1": 245, "symmetry": "A1", "relative_intensity": null, "raman_active": true, "kinetic_energy": "O 82%", "motion": "bends Si₂O₇ groups"}, {"frequency_cm-1": 252, "symmetry": "A2", "relative_intensity": null, "raman_active": false, "kinetic_energy": "O 100%", "motion": "bends Si₂O₇ groups"}, {"frequency_cm-1": 257, "symmetry": "B2 (∥ c)", "relative_intensity": 7, "raman_active": true, "kinetic_energy": "O 76%", "motion": "bends Si₂O₇ groups"}, {"frequency_cm-1": 280, "symmetry": "B1", "relative_intensity": null, "raman_active": true, "kinetic_energy": "O 98%", "motion": "bends Si₂O₇ groups"}, {"frequency_cm-1": 294, "symmetry": "B2 (∥ c)", "relative_intensity": 4, "raman_active": true, "kinetic_energy": "Mg 47%, O 33%"}, {"frequency_cm-1": 307, "symmetry": "A1", "relative_intensity": null, "raman_active": true, "kinetic_energy": "O 94%", "motion": "bends Si₂O₇ groups"}, {"frequency_cm-1": 314, "symmetry": "E (⊥ c)", "relative_intensity": 0, "raman_active": true, "kinetic_energy": "O 87%", "motion": "bends Si₂O₇ groups"}, {"frequency_cm-1": 353, "symmetry": "E (⊥ c)", "relative_intensity": 2, "raman_active": true, "kinetic_energy": "O 56%, Mg 34%", "motion": "bends Si₂O₇ groups"}, {"frequency_cm-1": 364, "symmetry": "B2 (∥ c)", "relative_intensity": 0, "raman_active": true, "kinetic_energy": "O 80%, Si 16%", "motion": "bends Si₂O₇ groups"}, {"frequency_cm-1": 386, "symmetry": "E (⊥ c)", "relative_intensity": 25, "raman_active": true, "kinetic_energy": "O 56%, Mg 41%"}, {"frequency_cm-1": 436, "symmetry": "A2", "relative_intensity": null, "raman_active": false, "kinetic_energy": "O 62%, Si 38%", "motion": "bends Si₂O₇ groups"}, {"frequency_cm-1": 443, "symmetry": "B1", "relative_intensity": null, "raman_active": true, "kinetic_energy": "O 71%, Si 28%", "motion": "bends Si₂O₇ groups"}, {"frequency_cm-1": 460, "symmetry": "E (⊥ c)", "relative_intensity": 76, "raman_active": true, "kinetic_energy": "O 71%, Si 24%", "motion": "bends Si₂O₇ groups"}, {"frequency_cm-1": 469, "symmetry": "A1", "relative_intensity": null, "raman_active": true, "kinetic_energy": "O 98%", "motion": "bends Si₂O₇ groups"}, {"frequency_cm-1": 470, "symmetry": "A2", "relative_intensity": null, "raman_active": false, "kinetic_energy": "O 99%", "motion": "bends Si₂O₇ groups"}, {"frequency_cm-1": 484, "symmetry": "B2 (∥ c)", "relative_intensity": 2, "raman_active": true, "kinetic_energy": "O 88%", "motion": "bends Si₂O₇ groups"}, {"frequency_cm-1": 502, "symmetry": "E (⊥ c)", "relative_intensity": 0, "raman_active": true, "kinetic_energy": "O 69%, Si 18%", "motion": "bends Si₂O₇ groups"}, {"frequency_cm-1": 503, "symmetry": "B1", "relative_intensity": null, "raman_active": true, "kinetic_energy": "O 52%, Mg 39%", "motion": "stretches Mg–O"}, {"frequency_cm-1": 567, "symmetry": "E (⊥ c)", "relative_intensity": 5, "raman_active": true, "kinetic_energy": "O 55%, Mg 29%, Si 16%", "motion": "bends Si₂O₇ groups"}, {"frequency_cm-1": 588, "symmetry": "A1", "relative_intensity": null, "raman_active": true, "kinetic_energy": "O 71%, Si 29%", "motion": "bends Si₂O₇ groups"}, {"frequency_cm-1": 600, "symmetry": "E (⊥ c)", "relative_intensity": 2, "raman_active": true, "kinetic_energy": "O 64%, Mg 22%", "motion": "bends Si₂O₇ groups"}, {"frequency_cm-1": 609, "symmetry": "B2 (∥ c)", "relative_intensity": 31, "raman_active": true, "kinetic_energy": "O 73%", "motion": "bends Si₂O₇ groups"}, {"frequency_cm-1": 649, "symmetry": "A1", "relative_intensity": null, "raman_active": true, "kinetic_energy": "Si 51%, O 49%", "motion": "stretches Si–O symmetrically"}, {"frequency_cm-1": 667, "symmetry": "B2 (∥ c)", "relative_intensity": 1, "raman_active": true, "kinetic_energy": "Si 53%, O 46%", "motion": "stretches Si–O symmetrically"}, {"frequency_cm-1": 841, "symmetry": "E (⊥ c)", "relative_intensity": 45, "raman_active": true, "kinetic_energy": "O 86%", "motion": "stretches Si–O"}, {"frequency_cm-1": 901, "symmetry": "A1", "relative_intensity": null, "raman_active": true, "kinetic_energy": "O 79%, Si 21%", "motion": "stretches Si–O symmetrically"}, {"frequency_cm-1": 903, "symmetry": "B2 (∥ c)", "relative_intensity": 9, "raman_active": true, "kinetic_energy": "O 77%, Si 23%", "motion": "stretches Si–O symmetrically"}, {"frequency_cm-1": 918, "symmetry": "B1", "relative_intensity": null, "raman_active": true, "kinetic_energy": "O 59%, Si 40%", "motion": "stretches Si–O antisymmetrically"}, {"frequency_cm-1": 924, "symmetry": "E (⊥ c)", "relative_intensity": 100, "raman_active": true, "kinetic_energy": "O 57%, Si 43%", "motion": "stretches Si–O antisymmetrically"}, {"frequency_cm-1": 970, "symmetry": "E (⊥ c)", "relative_intensity": 20, "raman_active": true, "kinetic_energy": "O 62%, Si 38%", "motion": "stretches Si–O antisymmetrically"}, {"frequency_cm-1": 985, "symmetry": "A2", "relative_intensity": null, "raman_active": false, "kinetic_energy": "O 58%, Si 41%", "motion": "stretches Si–O antisymmetrically"}, {"frequency_cm-1": 991, "symmetry": "A1", "relative_intensity": null, "raman_active": true, "kinetic_energy": "O 55%, Si 45%", "motion": "stretches Si–O antisymmetrically"}, {"frequency_cm-1": 994, "symmetry": "B2 (∥ c)", "relative_intensity": 99, "raman_active": true, "kinetic_energy": "O 53%, Si 47%", "motion": "stretches Si–O antisymmetrically"}, {"frequency_cm-1": 1007, "symmetry": "E (⊥ c)", "relative_intensity": 16, "raman_active": true, "kinetic_energy": "O 78%, Si 22%", "motion": "stretches Si–O antisymmetrically"}]}, "ground_state": {"method": "r²SCAN", "program": "dft", "energy_above_hull_meV_per_atom": 0, "magnetic_order": "none"}, "notes_on_the_results": {"notes": ["The second strongest line, at 994 cm⁻¹, is 99% as strong as the strongest, so a small error could make them change places.", "The Born charges, as means over directions and each element's atoms, are 2.42 for Sr, 1.94 for Mg, 2.85 for Si and −1.78 for O. A line's dipole needn't follow from the mean Born charges, since their principal values run from −2.84 to −1.29 for O.", "The remaining notes are on the crystal's structure and ground state.", "Learned potentials relaxed some other structures of this formula and put them higher, and DFT didn't calculate them, so one may still be lower."]}, "run_times": {"this_property": ["r²SCAN DFPT Γ-point phonons, permittivity and Born charges with their ground state (24 atoms, 24 k-points, further k-points of its own for the field's response): 62 s on 16 vCPUs (AMD EPYC)."]}}